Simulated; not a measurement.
{"formula": "Cu2O(SeO4)", "space_group": "C2/c", "property": "orbital make-up of the electronic states", "method": {"name": "r²SCAN+U (U = 3 eV on Cu), with Löwdin's projections of the states", "program": "our DFT code", "known_error": "In our tests on eleven compounds of Cr to Ni, VASP's U, which acts on other orbitals than our DFT code's, gave the d states 1 to 9 points more of the valence edge, in one made the lowest empty state another band's, and moved the d states' centre up by up to 0.4 eV and the anion's p down by up to 0.6 in the five where those were compared, while another choice of orbitals often changes a share by 10 to 60% of itself."}, "notes": ["Our DFT code projects the states on free atoms' orbitals, made orthogonal by Löwdin's method, and our own script averages over energy, so counts and shares are approximate.", "A shell's centre is the mean energy of the middle 80% of its filled states, over all its element's atoms, and its marks are the means around their 10% and 90% points. Its count includes its share of the bonds, so a formally empty shell has one too.", "What a shell has below the lowest energy that is counted, as in the 2s bands of N, O and F, is left out, so its count can be short.", "Energies are from the valence-band top, and states are counted down to −12 eV. A shell may have gaps between its marks, so its centre is a mean and needn't be a level. Weight in a distant band can pull a mark far out, and the centre too.", "The U lowers the filled states of the shell that it acts on and raises the empty ones, so these figures depend on its size.", "The shares of the highest filled and the lowest empty state are means over any states that are degenerate with them. Those within 0.3 eV can differ, since a flatter band nearby can outweigh that state.", "The rest of the states lies in shells that aren't named, such as most elements' outer s, or in no orbital, as between the atoms. Most metals' empty p shells aren't projected on, so their neighbours' counts and shares take in part of that weight.", "These states are calculated without spin–orbit coupling, which would split Se 4p.", "The remaining notes are on the crystal's structure and ground state.", "In our tests on ten oxides and oxychlorides of divalent Cu, the gap in r²SCAN with a U missed measured ones by 0.4 eV on average, and was from 1.0 too narrow to 0.4 too wide.", "r²SCAN+U can choose the wrong magnetic order, or give one to a crystal that really has none."], "caution": "The crystal's structure or ground state is in some doubt; see the notes after the results.", "structure": {"cell": {"a": 7.892, "b": 8.032, "c": 6.898, "beta": 121.83}, "sites": [["Cu", "4a", 0, 0, 0], ["Cu", "4c", 0.25, 0.25, 0], ["Se", "4e", 0, 0.355, 0.25], ["O", "4e", 0, 0.8724, 0.25], ["O", "8f", 0.1021, 0.222, 0.1543], ["O", "8f", 0.1783, 0.4678, 0.4473]], "relaxed_in": "r²SCAN+U (U = 3 eV on Cu)", "starting_structure": "a calculated one from the Alexandria database"}, "values": {"filled_shells": {"Cu 3d": {"electrons_per_atom": 9.2, "centre_eV": -3.24, "lower_mark_eV": -5.3, "upper_mark_eV": -1.4}, "Se 4p": {"electrons_per_atom": 1.4, "centre_eV": -6.69, "lower_mark_eV": -7.9, "upper_mark_eV": -3.2}, "O 2p": {"electrons_per_atom": 5.0, "centre_eV": -3.38, "lower_mark_eV": -7.4, "upper_mark_eV": -0.9}}, "shares_within_0.3_eV_of_the_valence_band_top_percent": {"O 2p": 75, "Cu 3d": 20, "the rest": 4}, "shares_within_0.3_eV_of_the_conduction_band_bottom_percent": {"Cu 3d": 66, "O 2p": 23, "Se 4p": 1, "the rest": 10}, "shares_of_the_highest_filled_state_percent": {"O 2p": 71, "Cu 3d": 23, "Se 4p": 1, "the rest": 4}, "shares_of_the_lowest_empty_state_percent": {"Cu 3d": 67, "O 2p": 18, "Se 4p": 1, "the rest": 14}}, "ground_state": {"method": "r²SCAN+U", "program": "our DFT code", "energy_above_hull_meV_per_atom": 63, "magnetic_order": "antiferromagnetic"}, "notes_on_the_results": {"notes": ["The remaining notes are on the crystal's structure and ground state.", "Another structure of this formula, one built by analogy with a form of Cu₂SO₅, in space group C2/m, lies 52 meV per atom below the crystal.", "The electrons with a U may settle in several states, and this is the lowest that a search found in this cell."]}, "run_times": {"this_property": ["Our DFT code, r²SCAN+U single point with density of states (16 atoms, 5×5×5 k-mesh, 1,210-point k-mesh for the density of states, spin-polarised): 2.1 min on 16 vCPUs (AMD EPYC)."]}}